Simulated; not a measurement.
{"formula": "LiBiO2", "space_group": "P4/nmm", "property": "Bader charges", "method": {"name": "r²SCAN+rVV10, with Bader's analysis of the density", "program": "our DFT code", "known_error": "In our tests on over 100 crystals, our DFT code's and VASP's mean charges of an element differed by 0.01 e in the median, and by about 0.3 e at most, in perchlorates, where our DFT code's match a calculation with all the electrons."}, "notes": ["Sites are numbered by element in the order of the structure's list, and are given only where an element's atoms differ by 0.05 e or more.", "A Bader charge is not an oxidation state: in a salt it's usually smaller, and in an alloy it also counts how the atoms share the space.", "Our own script averages the atoms' charges, and gives any maximum of the density on a bond between two like atoms of a non-metal or metalloid to those atoms.", "The values leave out spin–orbit coupling.", "The remaining notes are on the crystal's structure and ground state.", "A real form can lie above another if it is made at high pressure or temperature. DFT can also misrank two forms, as r²SCAN puts rutile above anatase, and hcp Co above bcc.", "The gap in r²SCAN+rVV10 is typically 20 to 30% too narrow, by our tests.", "With spin–orbit coupling a gap in r²SCAN+rVV10 is usually too narrow, so it needn't be nearer the real one than the gap without."], "structure": {"origin_choice": 2, "cell": {"a": 3.431, "c": 9.322}, "sites": [["Li", "2a", 0.75, 0.25, 0], ["Bi", "2c", 0.25, 0.25, 0.3125], ["O", "2c", 0.25, 0.25, 0.0955], ["O", "2c", 0.25, 0.25, 0.6861]], "relaxed_in": "r²SCAN+rVV10", "starting_structure": "a calculated one from the Materials Project"}, "values": {"mean_charges_e": {"Li": 0.89, "Bi": 1.78, "O": -1.33}, "charges_of_unlike_sites_e": {"O1": -1.39, "O2": -1.28}, "mean_basin_volumes_Å3": {"Li": 2.9, "Bi": 20.3, "O": 15.8}}, "ground_state": {"method": "r²SCAN+rVV10", "program": "our DFT code", "energy_above_hull_meV_per_atom": 61, "magnetic_order": "none"}, "notes_on_the_results": {"notes": ["The remaining notes are on the crystal's structure and ground state.", "The crystal lies 61 meV per atom above another structure of this formula, one from the Materials Project in space group C2/c."]}, "run_times": {"this_property": ["Our DFT code, r²SCAN+rVV10 single point with Bader charges (8 atoms, 324 k-points): 9 s on 4 vCPUs (AMD EPYC)."]}}